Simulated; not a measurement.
{"title": "Selective deposition: binding and first reactions of ZnEt₂ [diethylzinc] on amorphous Al₂O₃ with 7.2 OH per nm²", "notation": "A star marks what is bound to the surface. Et is ethyl.", "series": [{"series": "Selective deposition: ZnEt₂ [diethylzinc] on each surface", "what_changes": "the surface"}, {"series": "Selective deposition: each precursor on amorphous Al₂O₃ with 7.2 OH per nm²", "what_changes": "the precursor"}], "method": {"slab": "The slab was cut from a glass that the learned potential PET-MAD-S 1.6 quenched from the melt, and that r²SCAN+rVV10 relaxed to zero stress. Its lower part is held, and carries three split water molecules. That potential placed the water, and annealed the slab, and r²SCAN+rVV10 then chose among several forms. For this record DFT relaxed all but the 52 held atoms of the slab's 111 (Al₃₆H₁₄O₆₁), in a periodic cell of 10.36 by 10.70 Å at 90° (1.11 nm²) that is 35 Å high.", "dft": "Plane-wave PAW DFT, with a cutoff of 540 eV (around which the plane waves fade out), the Γ point alone, Gaussian smearing of 0.01 eV and a dipole correction. Each gas is one molecule in a box, at the same cutoff. Structures were converged on r²SCAN+rVV10's own forces, to 0.03 eV/Å unless a doubt says otherwise, by our optimiser, in which a learned potential only chooses the next point. Each energy is then a single point with a search for lower electronic states, magnetic ones included. The values in HSE06-D3(BJ), optB88-vdW, rev-vdW-DF2 and ωB97M-V are such single points on r²SCAN+rVV10's structures, and not those methods' own minima or saddles.", "search_for_poses": "Poses of the whole molecule were proposed by the learned potential PET-MAD-S 1.6.0 and another learned potential, from 240 starts and by brief heating. DFT relaxed 7 of the lowest. The bound state is the lowest that stayed whole, of those and of the reactions' own starts, and a lower one may exist.", "search_for_reactions": "The sorts of reaction were chosen by rule, from the molecule's groups and the face's sites. Each was searched with the potential PET-MAD (PET-MAD-S 1.6, learned from r²SCAN without spin), with D3(BJ) added, from many docked starts at a few sites of each kind and from the lowest poses, by climbing from half-made bonds and by driving them. A second search with a learned potential proposed further paths. DFT followed the likeliest paths of the likeliest sorts, going by their tops and by how firmly their products are held. A product is its own path's, and a lower one may lie at another site. A saddle has a negative curvature in DFT, and was followed down on both sides. No barrier was searched for between the gas, the bound state and a path's own start. A lower path, or another reaction altogether, may exist.", "warnings": "The optimiser's points go through the program's interface for dynamics, which can warn of a trajectory's energy whenever the search jumps to an unrelated structure. A real change of electronic state at a given structure shows against its single point, and is then listed as a doubt.", "states": "All of these are r²SCAN+rVV10's, unless a key names another method. An atom's number is its place in the cell, and a bonded neighbour is any atom within about 1.3 times the sum of the covalent radii, which at a saddle can be a mere contact. Energies count from the surface before the step, with any arriving gas far away. An imaginary wavenumber is from DFT's curvature along a direction that the optimiser's model gave, so its size is a lower limit. A slab's gap and edges are those of the whole thin slab at its k-points, surface states and underside included, so they aren't the material's own. Where a molecule has no bound empty level, its LUMO is a state of its box. The dipole is the whole cell's, and is positive where its positive end is on top. Lists of vibrations hold the other atoms still, and so can give a smaller imaginary one. Positions are those of the molecule and the atoms that hold it, with the vacuum along +z."}, "known_errors": ["This method's transition states missed our check against measurements: r²SCAN+rVV10 put 18 of 19, mostly of small molecules on silicon and metals, lower against the gas than experiments do, and was off by 0.38 eV on average (76% of their mean size, or 3.7 decades in a rate at 250 °C), and rev-vdW-DF2 by 0.30 eV (59%). A second check judged r²SCAN+rVV10's mean errors by pass marks that we fixed beforehand. Its measurements are mostly of small molecules, and its desorptions mostly of weakly bound ones, near 200 K. The 55 free-energy barriers to desorption from metals were 22% off, mostly too high, which passes, but is no better than guessing one value for all (rev-vdW-DF2 was 30% off, mostly too low, and misses). Without Au and Ag r²SCAN+rVV10's error is 32%, which would miss. The 31 on bare oxides and graphite were 18% off, which passes (rev-vdW-DF2 was 29% off, and misses). The 20 prefactors of desorption were 1.5 decades off, mostly too high, which only just passes, but is no better than guessing one value for all. The 16 free-energy barriers to a first reaction on metals were 26% off, mostly too low, which misses (rev-vdW-DF2 was 26% off, mostly too low, and misses). The 14 free-energy barriers to a layer's decomposition on metals were 51% off, mostly too high, which misses, and is no better than guessing one value for all (rev-vdW-DF2 was 50% off, and misses). The worst was four times too high, in a perfect layer that left its fragments no free site, and 3 more layers gave no value. The 10 chances that a precursor reacts at a collision were 4.2 decades off, too high in 8, which misses, and is no better than guessing one value for all (rev-vdW-DF2 was 4.0 decades off, too high in 8, and misses). About half of those references are our estimates from the dose that saturates a face, whereas the calculation is for its best site. The 12 chances that H₂ or CH₄ reacts at a collision with a metal were 1.6 decades off, too high in 12, which passes (rev-vdW-DF2 was 1.0 decades off, too high in 10, and passes). The 43 full layers' densities were 27% off, which misses. On metals the outcome was right for 42 of 43 molecules that react on heating, and 18 of 27 that leave whole, which misses. Another 5 of its slowest cases hadn't ended. No rate was checked for a precursor of Mo, Ru or Hf, on a native oxide, or for any precursor on a layer.", "In r²SCAN+rVV10, 39 bound states moved by 0.02 eV on average (1% of the binding), and by 0.2 eV at most. The tops of 34 fastest reactions moved by 0.11 eV (11% of the barrier): four were lower by 0.1 to 0.5 eV, and three were higher, the worst by 0.8 and 1.2 eV. Once a slower reaction's top fell by 0.5 eV, which made it the fastest. Both searches share their potentials and their rules for sites, so they can miss the same path.", "Outside the rates, energies are electronic ones, extrapolated to no smearing, with no zero-point, thermal or entropy terms and no spin–orbit coupling. They hold for this slab and coverage, and the slab's size wasn't varied for this case.", "The face is one ideal slab, without steps, defects or impurities other than any that its description names, and it carries one such molecule in each cell.", "These are calculated steps on ideal slabs, and no forecast of whether or where a film grows, even where the methods agree. A rule that we built on such steps called 22 of 50 published cases of selective deposition rightly (44%), where always saying “no selectivity” gets 25.", "The Al₂O₃ slab isn't in its lowest form. The values here count from the slab as it was prepared, unless they say otherwise."], "doubts": ["This is one patch of 1.1 nm² of one glass, whose sites differ from each other and from other patches'."], "binding": {"value": {"quantity": "adsorption energy, which is negative where it binds. With its sign turned it's the barrier to desorption, if none lies in the way of adsorption", "eV": {"r²SCAN+rVV10": -1.12, "HSE06-D3(BJ)": -1.15, "optB88-vdW": -1.09, "rev-vdW-DF2": -0.85, "ωB97M-V": -1.15}, "agreement": "The slab's 5 methods with dispersion agree on the sign, and span 0.30 eV, or 27% of r²SCAN+rVV10's value."}, "relaxed_poses_above_the_lowest_in_r²SCAN+rVV10_eV": "0.00, 0.00, 0.00, 0.01, 0.01, 0.03, 0.04. These are the relaxations' own energies, before any search for a lower magnetic state.", "held_by": "no bond or hydrogen bond, going by distances", "shortest_distances_Å": {"its Zn to the face's O": 2.32}, "states": {"the surface alone": {"bonded_neighbours_Å": {"O69": "Al80 1.73, Al68 1.74", "O106": "H107 0.96, Al75 1.71"}, "bader_charges_e": {"O69": -1.65, "O106": -1.44}, "gap_eV": {"r²SCAN+rVV10": 4.59, "HSE06-D3(BJ)": 5.68}, "band_edges_from_the_vacuum_eV": {"r²SCAN+rVV10": {"highest_filled": -6.72, "lowest_empty": -2.14}, "HSE06-D3(BJ)": {"highest_filled": -7.6, "lowest_empty": -1.92}}, "dipole_e_Å": -0.24}, "the free molecule": {"bonded_neighbours_Å": {"Zn112": "C114 1.93, C121 1.93"}, "bader_charges_e": {"Zn112": 0.78}, "homo_lumo_gap_eV": {"r²SCAN+rVV10": 5.15, "HSE06-D3(BJ)": 5.59}}, "the bound molecule": {"bonded_neighbours_Å": {"O69": "Al80 1.73, Al68 1.74", "O106": "H107 0.96, Al75 1.75", "Zn112": "C114 1.96, C121 1.97"}, "bader_charges_e": {"O69": -1.65, "O106": -1.41, "Zn112": 0.9, "sum over the atoms from the gas": -0.03}, "gap_eV": {"r²SCAN+rVV10": 2.88, "HSE06-D3(BJ)": 3.61}, "dipole_e_Å": -0.35}}, "vibrations": {"method": "r²SCAN+rVV10, harmonic, with imaginary wavenumbers written as negative", "moving_atoms": "C4H10Zn", "zero_point_energy_less_the_reactants_eV": 0.02, "wavenumbers_per_cm": [3091, 3065, 3045, 3019, 3016, 3004, 2975, 2961, 2958, 2912, 1501, 1493, 1484, 1484, 1441, 1434, 1393, 1385, 1258, 1255, 1204, 1196, 1013, 1003, 968, 955, 933, 920, 628, 585, 553, 476, 285, 264, 230, 215, 151, 134, 109, 91, 77, 67, 60, 55, 39]}, "positions_Å": "Al68 3.50 2.58 13.84; O69 2.62 3.74 14.81; Al75 -1.17 2.50 15.84; Al80 2.26 5.36 14.33; O106 -0.02 2.59 17.16; H107 0.18 1.76 17.60; Zn112 2.11 3.48 17.38; C113 0.49 5.62 18.56; C114 1.77 5.37 17.77; H115 0.32 6.68 18.78; H116 -0.38 5.26 18.02; H117 0.51 5.10 19.53; H118 2.64 5.77 18.31; H119 1.72 5.95 16.84; C120 4.51 1.77 17.68; C121 3.01 1.73 17.37; H122 4.68 2.06 18.72; H123 5.01 0.80 17.54; H124 5.01 2.51 17.05; H125 2.85 1.30 16.36; H126 2.52 1.01 18.05"}, "reactions": [{"sort": "exchange of its Et with the face's O–H", "equation": "O–H* + ZnEt₂ → O–ZnEt* + C₂H₆", "reacting_bonds": {"where_the_path's_search_began": "at an OH bonded to two Al, with that group's own hydrogen, from a start that also touches an OH bonded to one Al", "bonds_to_form": ["H111–C121", "Zn112–O85"], "bonds_to_break": ["O85–H111", "Zn112–C121"], "pairs_that_the_search_drew_together": ["Zn112–O109"]}, "outcome": "One saddle was found on the path.", "values": [{"quantity": "barrier, from the bound molecule to the highest saddle", "eV": {"r²SCAN+rVV10": 0.41, "HSE06-D3(BJ)": 0.51, "optB88-vdW": 0.47, "rev-vdW-DF2": 0.43, "ωB97M-V": 0.59}, "agreement": "The slab's 5 methods with dispersion span 0.18 eV, or 44% of r²SCAN+rVV10's value."}, {"quantity": "energy of the highest saddle, from the reactants apart", "eV": {"r²SCAN+rVV10": -0.71, "HSE06-D3(BJ)": -0.64, "optB88-vdW": -0.63, "rev-vdW-DF2": -0.42, "ωB97M-V": -0.57}, "agreement": "The slab's 5 methods with dispersion agree on the sign, and span 0.29 eV, or 41% of r²SCAN+rVV10's value."}, {"quantity": "reaction energy with all the products on the surface, from the reactants apart", "eV": {"r²SCAN+rVV10": -2.36, "HSE06-D3(BJ)": -2.31, "optB88-vdW": -2.27, "rev-vdW-DF2": -1.99, "ωB97M-V": -2.34}, "agreement": "The slab's 5 methods with dispersion agree on the sign, and span 0.37 eV, or 16% of r²SCAN+rVV10's value."}, {"quantity": "reaction energy with the by-product in the gas, from the reactants apart", "eV": {"r²SCAN+rVV10": -2.03, "HSE06-D3(BJ)": -2.0, "optB88-vdW": -1.94, "rev-vdW-DF2": -1.79, "ωB97M-V": -2.0}, "agreement": "The slab's 5 methods with dispersion agree on the sign, and span 0.24 eV, or 12% of r²SCAN+rVV10's value."}, {"quantity": "desorption energy of the by-product, which includes the surface's relaxation afterwards, with no barrier searched for", "eV": {"r²SCAN+rVV10": 0.32, "HSE06-D3(BJ)": 0.31, "optB88-vdW": 0.34, "rev-vdW-DF2": 0.2, "ωB97M-V": 0.33}, "agreement": "The slab's 5 methods with dispersion agree on the sign, and span 0.14 eV, or 44% of r²SCAN+rVV10's value."}], "states": [{"state": "the path's start", "is": "a minimum", "energy_eV": -1.04, "lengths_Å": {"H111–C121": 2.18, "Zn112–O85": 3.26, "O85–H111": 0.98, "Zn112–C121": 1.98, "Zn112–O109": 2.18}, "bonded_neighbours_Å": {"O85": "H111 0.98, Al73 1.92, Al83 1.93", "O109": "H110 0.96, Al73 1.82, Zn112 2.18", "H111": "O85 0.98", "Zn112": "C114 1.96, C121 1.98, O109 2.18", "C121": "H125 1.10, H126 1.10, C120 1.54, Zn112 1.98"}, "bader_charges_e": {"O85": -1.49, "O109": -1.38, "H111": 0.6, "Zn112": 0.87, "C121": -0.34, "sum over the atoms from the gas": -0.03}, "gap_eV": {"r²SCAN+rVV10": 3.11, "HSE06-D3(BJ)": 3.85}, "dipole_e_Å": -0.41}, {"state": "the saddle", "is": "a saddle", "energy_eV": -0.71, "lengths_Å": {"H111–C121": 1.48, "Zn112–O85": 2.74, "O85–H111": 1.21, "Zn112–C121": 2.09, "Zn112–O109": 2.0}, "angles_deg": {"O85–H111–C121": 167, "Zn112–C121–H111": 64, "H111–O85–Zn112": 39, "C121–Zn112–O85": 66}, "imaginary_wavenumber_per_cm": 984, "bonded_neighbours_Å": {"O85": "H111 1.21, Al83 1.81, Al73 1.87", "O109": "H110 0.96, Al73 1.85, Zn112 2.00", "H111": "O85 1.21", "Zn112": "C114 1.94, C121 2.09, O109 2.00", "C121": "H125 1.10, H126 1.10, C120 1.53, Zn112 2.09"}, "bader_charges_e": {"O85": -1.57, "O109": -1.36, "H111": 0.46, "Zn112": 0.96, "C121": -0.41}, "gap_eV": {"r²SCAN+rVV10": 3.89, "HSE06-D3(BJ)": 4.67}, "dipole_e_Å": -0.06, "other_bonds_since_the_reactants": "O74–Al83 parted"}, {"state": "the path's end", "is": "a minimum", "energy_eV": -2.36, "lengths_Å": {"H111–C121": 1.1, "Zn112–O85": 1.97, "O85–H111": 3.07, "Zn112–C121": 3.24, "Zn112–O109": 1.96}, "bonded_neighbours_Å": {"O85": "Al83 1.78, Al73 1.83, Zn112 1.97", "O109": "H110 0.96, Al73 1.88, Zn112 1.96", "H111": "C121 1.10", "Zn112": "C114 1.93, O109 1.96, O85 1.97", "C121": "H125 1.09, H126 1.09, H111 1.10, C120 1.52"}, "bader_charges_e": {"O85": -1.61, "O109": -1.36, "H111": -0.04, "Zn112": 1.04, "C121": 0.04}, "gap_eV": {"r²SCAN+rVV10": 4.28, "HSE06-D3(BJ)": 5.06}, "dipole_e_Å": -0.08, "other_bonds_since_the_reactants": "O74–Al83 parted"}, {"state": "the surface after the step", "is": "a minimum", "lengths_Å": {"Zn112–O85": 1.96, "Zn112–O109": 1.95}, "bonded_neighbours_Å": {"O85": "Al83 1.78, Al73 1.84, Zn112 1.96", "O109": "H110 0.96, Al73 1.88, Zn112 1.95", "Zn112": "C114 1.93, O109 1.95, O85 1.96"}, "bader_charges_e": {"O85": -1.61, "O109": -1.36, "Zn112": 1.03}, "gap_eV": {"r²SCAN+rVV10": 4.42, "HSE06-D3(BJ)": 5.19}, "band_edges_from_the_vacuum_eV": {"r²SCAN+rVV10": {"highest_filled": -6.34, "lowest_empty": -1.92}, "HSE06-D3(BJ)": {"highest_filled": -6.91, "lowest_empty": -1.71}}, "dipole_e_Å": -0.05, "other_bonds_since_the_reactants": "O74–Al83 parted"}, {"state": "the leaving gas", "is": "a molecule of C₂H₆", "lengths_Å": {"H111–C121": 1.09}, "bonded_neighbours_Å": {"H111": "C121 1.09", "C121": "H126 1.09, H125 1.09, H111 1.09, C120 1.52"}, "bader_charges_e": {"H111": -0.02, "C121": 0.06}, "homo_lumo_gap_eV": {"r²SCAN+rVV10": 8.37, "HSE06-D3(BJ)": 8.78}}], "vibrations_at_its_top": {"method": "r²SCAN+rVV10, harmonic, with imaginary wavenumbers written as negative", "moving_atoms": "C4H12OZn", "zero_point_energy_less_the_reactants_eV": -0.07, "wavenumbers_per_cm": [3860, 3097, 3074, 3064, 3045, 3034, 3017, 3004, 2996, 2983, 2952, 1518, 1511, 1500, 1490, 1490, 1441, 1410, 1392, 1370, 1357, 1251, 1237, 1198, 1193, 1013, 1003, 961, 958, 931, 929, 905, 676, 601, 544, 518, 478, 444, 376, 328, 286, 260, 250, 241, 215, 142, 131, 107, 86, 78, 65, 60, 34, -951]}, "positions_Å": {"the saddle": "Al73 2.84 8.34 14.94; Al83 5.03 10.84 14.22; O85 3.61 10.03 14.99; O109 3.19 8.28 16.76; H110 3.35 7.39 17.08; H111 3.39 10.55 16.06; Zn112 4.20 9.75 17.66; C113 6.17 7.81 18.48; C114 5.74 9.26 18.74; H115 7.08 7.54 19.04; H116 5.39 7.10 18.78; H117 6.38 7.64 17.42; H118 6.57 9.94 18.54; H119 5.49 9.40 19.80; C120 1.39 10.74 17.32; C121 2.83 11.27 17.23; H122 1.33 9.85 17.95; H123 0.71 11.50 17.72; H124 1.01 10.48 16.33; H125 2.87 12.17 16.61; H126 3.14 11.66 18.21", "the surface after the step": "Al73 2.82 8.33 14.94; Al83 5.03 10.82 14.23; O85 3.77 9.90 15.08; O109 2.98 8.35 16.81; H110 3.01 7.53 17.30; Zn112 4.22 9.85 16.99; C113 5.68 9.37 19.40; C114 5.21 10.52 18.50; H115 6.19 9.74 20.29; H116 4.84 8.76 19.74; H117 6.37 8.71 18.87; H118 6.08 11.10 18.18; H119 4.57 11.21 19.05"}}, {"sort": "scission of its Zn–Et bond", "equation": "ZnEt₂ → ZnEt* + Et*", "outcome": "All the structures that it had calculated, on any proposed path, were then linked to their near neighbours. The top that is given is the highest structure on the lowest such chain from the whole molecule to a product of this sort, perhaps at another site. That product is the one given on the surface. Any doubts or notes on a saddle or a path are the first search's.", "doubts": ["Its top is the highest structure on the lowest way through all that DFT's search calculated, and may be no true saddle.", "Some of these results are doubtful; see the notes after them."], "values": [{"quantity": "barrier, from the bound molecule to the approximate top", "eV": {"r²SCAN+rVV10": 1.02, "HSE06-D3(BJ)": 1.1, "optB88-vdW": 1.23, "rev-vdW-DF2": 1.12, "ωB97M-V": 1.09}, "agreement": "The slab's 5 methods with dispersion span 0.21 eV, or 21% of r²SCAN+rVV10's value."}, {"quantity": "energy of the approximate top, from the reactants apart", "eV": {"r²SCAN+rVV10": -0.09, "HSE06-D3(BJ)": -0.05, "optB88-vdW": 0.13, "rev-vdW-DF2": 0.27, "ωB97M-V": -0.07}, "agreement": "The slab's 5 methods with dispersion disagree on the sign, and span 0.36 eV, about a value near zero."}, {"quantity": "reaction energy with all the products on the surface, from the reactants apart", "eV": {"r²SCAN+rVV10": -0.31, "HSE06-D3(BJ)": -0.32, "optB88-vdW": -0.15, "rev-vdW-DF2": 0.03, "ωB97M-V": -0.31}, "agreement": "The slab's 5 methods with dispersion lie on both sides of zero, and span 0.35 eV, or 113% of r²SCAN+rVV10's value."}], "states": [{"state": "the approximate top", "lengths_Å": {"Zn112–O103": 2.17, "C114–Al84": 2.46, "Zn112–C114": 2.08, "O103–Al84": 1.81}, "bonded_neighbours_Å": {"Al84": "O77 1.80, O87 1.80, O103 1.81, O100 1.87, C114 2.46", "O103": "H104 0.97, Al84 1.81, Zn112 2.17", "Zn112": "C121 1.94, C114 2.08, O103 2.17", "C114": "H119 1.10, H118 1.10, C113 1.54, Zn112 2.08, Al84 2.46"}, "bader_charges_e": {"Al84": 2.57, "O103": -1.39, "Zn112": 0.93, "C114": -0.47}, "gap_eV": {"r²SCAN+rVV10": 3.11, "HSE06-D3(BJ)": 3.85}, "dipole_e_Å": -0.44}, {"state": "the products together on the surface", "bonded_neighbours_Å": {"Al84": "O87 1.85, O100 1.91, O77 1.91, O103 1.91, C114 2.02", "O103": "H104 0.97, Al84 1.91, Zn112 1.95", "Zn112": "C121 1.94, O103 1.95, O106 2.07", "C114": "H119 1.10, H118 1.10, C113 1.53, Al84 2.02"}, "bader_charges_e": {"Al84": 2.54, "O103": -1.35, "Zn112": 1.04, "C114": -0.56}, "gap_eV": {"r²SCAN+rVV10": 3.19, "HSE06-D3(BJ)": 4.05}, "dipole_e_Å": -0.28}], "notes_on_the_results": {"doubts": ["By the path's start, O79–H108 parted too. The energies include that."]}}], "rates": {"about": "Rates are by transition-state theory, from each named method's energies on r²SCAN+rVV10's structures, with a value for each temperature. The spread is the range of the methods' logarithms. rev-vdW-DF2 and optB88-vdW are close kin, so their agreement shows little. Gases are ideal, with their translation, rigid rotation, symmetry number and spin. Calculated vibrations are r²SCAN+rVV10's harmonic ones, of the whole molecule and of the surface's light atoms that it engages. A small imaginary one counts as real, and any under 50 cm⁻¹ is raised to that. Estimated vibrations come from a rule of ours, which turns a gas's rigid motions into soft vibrations and is fitted to calculated ones, so their prefactors are only typical ones. On 919 calculated states, most of them outside that fit, it misses the free energy's thermal part by 12% on average (about 13-fold in a rate at 280 °C), and by far more with bulky ligands, so it's shifted to match a like calculated state where there is one. Every site is taken to cover 0.2 nm², to match the calculated one, to ignore its neighbours and to trap each molecule that strikes it while it's empty. Desorption follows from that by detailed balance. “At once” marks a constant over kT/h, about 10¹³ s⁻¹, where this theory fails and no spread is given. A reaction's rate is how fast an unreacted site is converted for good, if that were its only reaction. A product can fall back until its by-product leaves, or until a further step uses it up, which is assumed to take a second. Only the time that a site spends unreacted is counted, so a rate can exceed that step's. The rate includes the wait for a molecule, so it can't exceed the collisions, and methods that all reach that limit may still differ on the barrier. Tunnelling, other conformers and a weakly bound molecule's free gliding are left out, so the spread isn't the whole error. These are single steps on an ideal face, and not rates of growth.", "celsius": [150, 250, 350, 450], "gas_pressure_Pa": 10, "log10_collisions_with_a_site_per_second": [4.4, 4.3, 4.3, 4.2], "the_whole_molecule": {"vibrations": "calculated", "entropy_of_adsorption_J_per_mol_K_at_250_C_and_1_bar": -176, "desorption": {"log10_prefactor_per_second_at_250_C": 17.3, "arrhenius_activation_energy_eV_at_250_C": {"r²SCAN+rVV10": 1.03, "rev-vdW-DF2": 0.76, "optB88-vdW": 1.0, "HSE06-D3(BJ)": 1.06, "ωB97M-V": 1.06}, "log10_rate_constant_per_second": {"r²SCAN+rVV10": [5.1, 7.4, 9.0, 10.1], "rev-vdW-DF2": [8.2, 10.0, 11.1, 12.0], "optB88-vdW": [5.3, 7.7, 9.2, 10.3], "HSE06-D3(BJ)": [4.7, 7.1, 8.7, 9.9], "ωB97M-V": [4.7, 7.1, 8.7, 9.9], "spread": [3.5, 2.9, 2.4, 2.1]}}, "log10_share_of_sites_taken_if_it_did_not_react": {"r²SCAN+rVV10": [-0.8, -3.1, -4.7, -5.9], "rev-vdW-DF2": [-3.9, -5.7, -6.9, -7.7], "optB88-vdW": [-1.0, -3.3, -4.9, -6.0], "HSE06-D3(BJ)": [-0.5, -2.8, -4.5, -5.6], "ωB97M-V": [-0.5, -2.8, -4.4, -5.6], "spread": [3.4, 2.9, 2.5, 2.1]}}, "reactions": [{"equation": "O–H* + ZnEt₂ → O–ZnEt* + C₂H₆", "vibrations": "calculated", "over_its_transition_state_from_the_bound_molecule": {"log10_prefactor_per_second_at_250_C": 12.0, "arrhenius_activation_energy_eV_at_250_C": {"r²SCAN+rVV10": 0.32, "rev-vdW-DF2": 0.34, "optB88-vdW": 0.38, "HSE06-D3(BJ)": 0.42, "ωB97M-V": 0.5}, "log10_rate_constant_per_second": {"r²SCAN+rVV10": [8.2, 8.9, 9.4, 9.8], "rev-vdW-DF2": [8.0, 8.7, 9.3, 9.6], "optB88-vdW": [7.5, 8.4, 9.0, 9.4], "HSE06-D3(BJ)": [7.0, 8.0, 8.6, 9.1], "ωB97M-V": [6.1, 7.2, 8.0, 8.6], "spread": [2.1, 1.7, 1.4, 1.2]}}, "log10_reverse_rate_constant_per_second": {"r²SCAN+rVV10": [-6.7, -3.2, -0.9, 0.8], "rev-vdW-DF2": [-5.7, -2.5, -0.2, 1.4], "optB88-vdW": [-6.6, -3.2, -0.8, 0.9], "HSE06-D3(BJ)": [-6.9, -3.4, -1.0, 0.7], "ωB97M-V": [-8.1, -4.4, -1.9, 0.0], "spread": [2.4, 1.9, 1.7, 1.4]}, "desorption_of_its_by_product": {"log10_prefactor_per_second_at_250_C": 14.9, "arrhenius_activation_energy_eV_at_250_C": {"r²SCAN+rVV10": 0.22, "optB88-vdW": 0.23, "HSE06-D3(BJ)": 0.21, "ωB97M-V": 0.23}, "log10_rate_constant_per_second": {"r²SCAN+rVV10": [12.3, 12.8, "at once", "at once"], "rev-vdW-DF2": ["at once", "at once", "at once", "at once"], "optB88-vdW": [12.1, 12.7, 13.0, "at once"], "HSE06-D3(BJ)": [12.4, 12.9, "at once", "at once"], "ωB97M-V": [12.2, 12.7, 13.1, "at once"]}}, "log10_chance_that_a_colliding_molecule_reacts_before_it_leaves": {"r²SCAN+rVV10": [0.0, 0.0, -0.1, -0.5], "rev-vdW-DF2": [-0.5, -1.3, -1.9, -2.3], "optB88-vdW": [0.0, -0.1, -0.4, -0.9], "HSE06-D3(BJ)": [0.0, -0.1, -0.4, -0.9], "ωB97M-V": [0.0, -0.2, -0.8, -1.3], "spread": [0.5, 1.3, 1.8, 1.8]}, "log10_rate_per_site_per_second_if_it_were_the_only_reaction": {"r²SCAN+rVV10": [4.4, 4.3, 4.1, 3.8], "rev-vdW-DF2": [3.9, 3.0, 2.4, 1.9], "optB88-vdW": [4.4, 4.2, 3.9, 3.3], "HSE06-D3(BJ)": [4.4, 4.3, 3.9, 3.4], "ωB97M-V": [4.3, 4.1, 3.5, 2.9], "spread": [0.5, 1.3, 1.7, 1.9]}}, {"equation": "ZnEt₂ → ZnEt* + Et*", "note": "An approximate top stands in for its transition state, so its rate is rough. By r²SCAN+rVV10 at 150 °C its product mostly falls back, so its rate rests on the assumed further step, and would be higher if that is quicker.", "vibrations": "calculated and estimated", "over_its_transition_state_from_the_bound_molecule": {"log10_prefactor_per_second_at_250_C": 12.0, "log10_rate_constant_per_second": {"r²SCAN+rVV10": [0.2, 2.5, 4.0, 5.1], "rev-vdW-DF2": [-0.9, 1.6, 3.2, 4.5], "optB88-vdW": [-2.2, 0.6, 2.4, 3.7], "HSE06-D3(BJ)": [-0.7, 1.7, 3.4, 4.6], "ωB97M-V": [-0.5, 1.9, 3.5, 4.7], "spread": [2.4, 1.9, 1.6, 1.4]}}, "log10_rate_per_site_per_second_if_it_were_the_only_reaction": {"r²SCAN+rVV10": [-11.5, -12.0, -12.3, -12.5], "rev-vdW-DF2": [-15.5, -15.3, -15.1, -14.9], "optB88-vdW": [-13.4, -13.5, -13.6, -13.6], "HSE06-D3(BJ)": [-11.6, -11.9, -12.3, -12.5], "ωB97M-V": [-11.6, -12.0, -12.3, -12.5], "spread": [4.0, 3.4, 2.8, 2.4]}}]}, "run_times": ["placing of the adsorbate's starts, by geometry alone: 4 s on 4 vCPUs (Intel Xeon).", "relaxations with a learned potential, and not DFT, 2 runs (126 atoms): 2 to 44 s each on one shared H100.", "anneals by molecular dynamics, and relaxations with a learned potential, and not DFT, 3 runs (118 to 126 atoms): 36 to 64 s each on one shared H100.", "search for poses with the learned potential PET-MAD-S 1.6.0 and D3 (126 atoms): 1,557 s on 16 vCPUs (Intel Xeon).", "r²SCAN+rVV10 relaxation, with the learned potential PET-MAD choosing the steps, 16 runs (111 to 126 atoms): 43 to 193 s each on 16 vCPUs (AMD EPYC, Intel Xeon).", "r²SCAN+rVV10 single point, with a search for lower electronic states, 17 runs (111 to 126 atoms): 47 to 182 s each on 16 vCPUs (AMD EPYC, Intel Xeon).", "r²SCAN+rVV10 relaxation of a molecule in the DFT code, with the learned potential PET-MAD choosing the steps, 2 runs (8 to 15 atoms): 21 to 22 s each on 8 vCPUs (AMD EPYC, Intel Xeon).", "r²SCAN+rVV10 single point of a molecule in the DFT code, with a search for lower electronic states, 2 runs (8 to 15 atoms): 34 to 36 s each on 8 vCPUs (AMD EPYC, Intel Xeon).", "search for the step's paths with the learned potential PET-MAD and D3(BJ), 2 runs (126 atoms): 3,672 to 4,815 s each on 16 vCPUs (AMD EPYC, Intel Xeon).", "first guesses at the step's saddles with the learned potential PET-MAD and D3(BJ), 2 runs (126 atoms): 746 to 903 s each on 16 vCPUs (AMD EPYC).", "searches for saddles and their ends with a learned potential, and not DFT, 6 runs (126 atoms): 45 to 247 s each on one shared H100.", "turning groups about their bonds, with no energies, 2 runs: 2 s each on 4 vCPUs (AMD EPYC).", "checks of the proposed structures with the learned potential PET-MAD and D3(BJ), 2 runs (126 atoms): 226 to 274 s each on 8 vCPUs (AMD EPYC).", "r²SCAN+rVV10 search for saddles and their ends in the DFT code, with the learned potential PET-MAD choosing the steps, 2 runs (126 atoms): 1,309 to 3,770 s each on 32 vCPUs (Intel Xeon).", "rev-vdW-DF2 single point of a molecule in the DFT code, with a search for lower electronic states, 2 runs (8 to 15 atoms): 10 to 25 s each on 8 vCPUs (AMD EPYC).", "optB88-vdW single point of a molecule in the DFT code, with a search for lower electronic states, 2 runs (8 to 15 atoms): 13 to 24 s each on 8 vCPUs (AMD EPYC).", "HSE06-D3(BJ) single point of a molecule in the DFT code, with a search for lower electronic states, 2 runs (8 to 15 atoms): 16 to 33 s each on 8 vCPUs (AMD EPYC).", "ωB97M-V single point of a molecule in the DFT code, with a search for lower electronic states, 2 runs (8 to 15 atoms): 37 to 82 s each on 8 vCPUs (AMD EPYC).", "rev-vdW-DF2 single point, with a search for lower electronic states, 4 runs (111 to 126 atoms): 35 to 120 s each on 16 vCPUs (AMD EPYC, Intel Xeon).", "optB88-vdW single point, with a search for lower electronic states, 4 runs (111 to 126 atoms): 47 to 100 s each on 16 vCPUs (AMD EPYC, Intel Xeon).", "HSE06-D3(BJ) single point, with a search for lower electronic states (111 atoms): 17 s on one H200.", "ωB97M-V single point, with a search for lower electronic states (111 atoms): 26 s on one H200.", "rev-vdW-DF2 single points on 4 structures in the DFT code, with a search for lower electronic states (126 atoms): 646 s on 16 vCPUs (Intel Xeon).", "optB88-vdW single points on 4 structures in the DFT code, with a search for lower electronic states (126 atoms): 328 s on 16 vCPUs (Intel Xeon).", "HSE06-D3(BJ) single points on 4 structures in the DFT code, with a search for lower electronic states (126 atoms): 3,140 s on 16 vCPUs (Intel Xeon).", "ωB97M-V single points on 4 structures in the DFT code, with a search for lower electronic states (126 atoms): 2,219 s on 16 vCPUs (Intel Xeon).", "rev-vdW-DF2 single points on 3 structures in the DFT code, with a search for lower electronic states (126 atoms): 187 s on 16 vCPUs (AMD EPYC).", "optB88-vdW single points on 3 structures in the DFT code, with a search for lower electronic states (126 atoms): 108 s on 16 vCPUs (AMD EPYC).", "HSE06-D3(BJ) single points on 3 structures in the DFT code, with a search for lower electronic states (126 atoms): 1,660 s on 16 vCPUs (Intel Xeon).", "ωB97M-V single points on 3 structures in the DFT code, with a search for lower electronic states (126 atoms): 3,571 s on 16 vCPUs (Intel Xeon).", "r²SCAN+rVV10 force constants by finite differences in the DFT code, 12 runs (111 to 126 atoms): 244 to 2,480 s each on 16 vCPUs (AMD EPYC, Intel Xeon).", "r²SCAN+rVV10 force constants by finite differences in the DFT code, 2 runs (8 to 15 atoms): 316 to 476 s each on 8 vCPUs (AMD EPYC, Intel Xeon).", "HSE06-D3(BJ) single point, with a search for lower electronic states, 3 runs (126 atoms): 142 to 189 s each on 16 vCPUs (AMD EPYC, Intel Xeon).", "ωB97M-V single point, with a search for lower electronic states, 3 runs (126 atoms): 646 to 1,038 s each on 16 vCPUs (Intel Xeon)."]}